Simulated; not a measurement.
{"formula": "Na2CaAsF", "space_group": "P4/mmm", "property": "band gap", "method": {"name": "HSE06, without phonons or spin–orbit coupling, but for the values that name the coupling", "program": "dft", "known_error": "In our tests on 150 semiconductors to which it gave 1 to 4 eV, HSE06 missed the measured gap by 0.3 eV on average, and was up to about 1 eV too narrow in ionic ones."}, "notes": ["In our tests on 16 gaps under 4 eV, HSE06 with the coupling was 0.2 eV narrower than measured on average, and it can be 1 eV narrower in an ionic crystal."], "values": {"band_gap_eV": 1.91, "gap_type": "indirect", "valence_top_at": "M", "conduction_bottom_at": "Γ", "least_direct_gap_eV": 1.99, "least_direct_gap_at": "Γ", "band_gap_with_spin_orbit_eV": 1.83}, "structure": {"cell": {"a": 4.431, "c": 4.827}, "sites": [["Na", "2e", 0, 0.5, 0.5], ["Ca", "1a", 0, 0, 0], ["As", "1c", 0.5, 0.5, 0], ["F", "1b", 0, 0, 0.5]], "relaxed_in": "r²SCAN", "starting_structure": "a calculated one from the Alexandria database"}, "ground_state": {"method": "r²SCAN", "program": "dft", "energy_above_hull_meV_per_atom": 41, "band_gap_eV": 1.75, "magnetic_order": "none"}, "notes_on_the_results": {"notes": ["The gap with spin–orbit coupling is HSE06's, less the 0.08 eV that the coupling takes from the gap in r²SCAN on this structure."]}, "run_times": {"this_property": ["HSE06 single point with band energies (5 atoms, 5×5×5 k-mesh, bands at 3 k-points): 18 s on 16 vCPUs (Intel Xeon).", "r²SCAN+SOC single point with band energies (5 atoms, 5×5×5 k-mesh, with a search for the band edges over many further k-points): 4 s on 16 vCPUs (Intel Xeon).", "Together these used 5.9 vCPU-minutes.", "Of these, the runs added for a study of the band edges with spin–orbit coupling (methods run: r²SCAN+SOC) used 64 vCPU-seconds.", "A calculation may also rest on runs that weren't added for it."]}}